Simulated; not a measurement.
{"formula": "V5MoRu2", "space_group": "I4/mmm", "property": "relaxed structure and formation energy", "method": {"name": "r²SCAN", "program": "dft", "known_error": "On alloys and other crystals with few anions or none in our tests, it missed measured formation enthalpies by 0.05 eV per atom and volumes by 1.5% on average. Its competing phases and elements may have used any of our builds. Put on one zero, their energies agreed within 0.13 meV per atom in nine of ten, but about one magnetic run in fifty ended in another state."}, "notes": ["A learned potential took the relaxation's first steps, and DFT finished it. No distortion of lower symmetry was looked for, except any that an order of spins or orbitals brings, so the crystal may be unstable against one.", "The hull is built from a list of measured and predicted phases of these elements, in the same method. Most of those were relaxed by a learned potential and then loosely by DFT, which in a few left the potential's cell as it was.", "In our tests the cohesive energies of 22 transition metals missed by 0.4 eV per atom on average, and a compound carries its elements' errors in proportion.", "The states at the Fermi level are averaged over about 0.1 eV.", "A label such as V1 counts that element's sites, in the structure's order.", "The formation energy is relative to bcc V, bcc Mo and hcp Ru.", "Our list of phases has no other structure of this formula, so none was compared."], "values": {"formation_energy_eV_per_atom": -0.324, "energy_above_hull_meV_per_atom": 5, "cohesive_energy_eV_per_atom": 5.52, "band_gap_eV": 0.0, "states_at_fermi_level_per_eV_per_atom": 0.68, "unenhanced_sommerfeld_coefficient_mJ_per_K2_per_mol_of_atoms": 1.59, "density_g_per_cm3": 8.52, "volume_Å3_per_atom": 13.47, "magnetic_order": "none", "dimensions_of_bonding": 3, "is_polar": false, "nearest_neighbours_Å": {"V–Mo": 2.6, "V–Ru": 2.6, "V–V": 2.6}, "neighbours": {"V1": "8 V at 2.60 Å, 2 Mo at 2.99 Å and 4 Ru at 3.00 Å", "V2": "8 V (2 at 2.60, 2 at 2.99 and 4 at 3.00 Å), 2 Mo at 2.60 Å and 4 Ru at 2.60 Å", "Mo": "10 V (8 at 2.60 and 2 at 2.99 Å) and 4 Ru at 3.00 Å", "Ru": "10 V (8 at 2.60 and 2 at 3.00 Å), 2 Ru at 2.99 Å and 2 Mo at 3.00 Å"}, "lowest_mixture_of_other_formulas": [{"formula": "V5Ru2", "space_group": "C2/m", "share_of_atoms": 0.438, "formation_energy_eV_per_atom": -0.361, "structure_is_by_analogy": true}, {"formula": "V3MoRu", "space_group": "C2/m", "share_of_atoms": 0.312, "formation_energy_eV_per_atom": -0.299, "structure_is_by_analogy": true}, {"formula": "V2MoRu", "space_group": "Fm-3m", "share_of_atoms": 0.25, "formation_energy_eV_per_atom": -0.309, "structure_is_from": "the Materials Project"}], "energy_above_that_mixture_meV_per_atom": 5}, "structure": {"cell": {"a": 6.005, "c": 5.975}, "sites": [["V", "2a", 0, 0, 0], ["V", "8f", 0.25, 0.25, 0.25], ["Mo", "2b", 0, 0, 0.5], ["Ru", "4c", 0, 0.5, 0]], "relaxed_in": "r²SCAN", "before_relaxation": {"source": "a calculated one from the Alexandria database", "space_group": "I4/mmm", "cell": {"a": 6.047, "c": 6.014}, "sites": [["V", "2a", 0, 0, 0], ["V", "8f", 0.25, 0.25, 0.25], ["Mo", "2b", 0, 0, 0.5], ["Ru", "4c", 0, 0.5, 0]]}}, "notes_on_the_results": {"notes": ["The relaxed crystal is itself among the listed phases, one from Alexandria.", "No lower state came from starting with parallel or opposed spins. The first, coarse run had moments, which died in the relaxation."]}, "run_times": {"relaxation_and_ground_state": ["The learned potential PET-OMat, first guess at the structure, which DFT may not use (8 atoms): 7 s on 4 vCPUs (AMD EPYC).", "r²SCAN single point, 14 runs: from 6 s (8 atoms, 360 k-points, light settings) to 35 s (16 atoms, 144 k-points, spin-polarised, light settings) on 4 vCPUs (AMD EPYC), summing to 4.1 min.", "r²SCAN single point, 2 runs (16 atoms, spin-polarised, light settings): 11 s (144 k-points) and 16 s (180 k-points) on 16 vCPUs (AMD EPYC).", "r²SCAN relaxation, 2 runs (8 atoms, 7×7×7 k-mesh, spin-polarised, 5 steps): 12 s each on 16 vCPUs (AMD EPYC).", "r²SCAN single point with band energies (8 atoms, 8×8×8 k-mesh, bands at 197 k-points): 19 s on 4 vCPUs (AMD EPYC).", "Together these used 32 vCPU-minutes."]}}